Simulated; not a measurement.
{"formula": "SrCuInS3", "space_group": "P2_1/m", "property": "point defect", "of": {"defect": "In on Cu's site"}, "method": {"name": "r²SCAN supercell at one k-point, searched from several starting structures in PBEsol, corrected for its size, and set against HSE06's band edges", "program": "VASP 6.6.1, with our DFT code for the band edges and the permittivity, and pydefect 0.10.1 for the correction"}, "notes": ["Charges from +2 to −4 were calculated, in a supercell of 48 atoms whose images lie 10.2 Å apart. There, at one mean-value k-point, away from Γ, VASP relaxed 27 defect structures with PBEsol, and then, with r²SCAN, the best at each charge that the defect held. A relaxation stops, often at its first step in the second functional, once it is predicted to gain under 4 meV more in the first or 8 meV in the second, and that gain is counted. One that runs out of steps may have up to 50 meV left. The size correction (after Kumagai and Oba) uses a static permittivity of 12 to 21 by axis.", "Only the nearest neighbours are listed, so longer bonds may be left out.", "The remaining notes are on the crystal's structure and ground state.", "r²SCAN puts Cu's and Ag's filled d levels too high, so such a compound's gap is typically 0.6 to 1.1 eV too narrow, and can close."], "caution": "Some of these results are doubtful; see the notes after them.", "values": {"host_band_gap_eV": 1.67, "stable_charges": null, "transition_levels": [{"charges": "+2/+1", "above_valence_band_eV": null, "below_conduction_band_eV": null}, {"charges": "+1/0", "above_valence_band_eV": null, "below_conduction_band_eV": null}], "formation_energy_with_fermi_level_at_valence_band_top_eV": {"+2": 0.16, "+1": null, "0": 2.42, "-1": 4.23, "-2": 5.78, "-3": 8.06}, "formation_energy_with_fermi_level_in_mid_gap_eV": null, "growth_for_these_energies": {"favours_the_defect": "most", "chemical_potentials_from_elements_at_0_K_eV": {"In": -0.56, "Cu": 0.0}, "in_equilibrium_with": ["the phases into which the crystal would decompose, in its place", "elemental Cu", "solid SrS from the Materials Project", "solid CuInS₂ from the Materials Project", "solid SrIn₂S₄ from the Materials Project"]}, "opposite_growth": {"chemical_potentials_from_elements_at_0_K_eV": {"In": -1.31, "Cu": -0.04}, "in_equilibrium_with": ["the phases into which the crystal would decompose, in its place", "solid CuInS₂ from the Materials Project", "solid Cu₂InS₃ from Alexandria"], "adds_to_formation_energy_eV": 0.71}, "unpaired_electrons": {"+2": 0, "+1": 1, "0": 0}}, "structure": {"cell": {"a": 8.117, "b": 3.914, "c": 8.478, "beta": 104.28}, "sites": [["Sr", "2e", 0.1881, 0.25, 0.2435], ["Cu", "2e", 0.0696, 0.25, 0.5795], ["In", "2e", 0.667, 0.25, 0.1561], ["S", "2e", 0.1117, 0.25, 0.8631], ["S", "2e", 0.56, 0.25, 0.8422], ["S", "2e", 0.7754, 0.25, 0.4702]], "relaxed_in": "r²SCAN", "starting_structure": "a calculated one from the Open Quantum Materials Database"}, "ground_state": {"method": "r²SCAN", "program": "our DFT code", "energy_above_hull_meV_per_atom": 48, "magnetic_order": "none"}, "notes_on_the_results": {"notes": ["Aligned by the mean electrostatic potential, HSE06's valence-band top lies 0.66 eV below r²SCAN's, and its conduction-band bottom 0.01 eV above r²SCAN's, whose gap is 1.00 eV with the supercell's settings. Unless it is said below, a deep level stays put while those edges move, so its depth changes by that edge's shift.", "The charges' crossing (+2/0) lies 1.13 eV above the valence-band top. No negative state was found to be stable in the gap (though the crossing (0/−2) lies only 0.02 eV inside the conduction band).", "At a charge of +2, it has 4 S at 2.44 to 2.52 Å and 2 Cu at 2.67 Å, where Cu had 4 S at 2.34 to 2.42 Å and 2 Cu at 2.48 Å. At a charge of 0, it has 4 S at 2.54 to 2.81 Å, 2 Cu at 2.66 to 3.10 Å and 1 In at 2.73 Å, where Cu had 4 S at 2.34 to 2.42 Å and 2 Cu at 2.48 Å, and lies 0.8 Å off the site, and 2 S atoms have moved 0.7 Å off their sites. At a charge of +1 the defect has the localised electron. 25% of its orbital is on one In, with 40% in all on three S and 11% on one Cu nearby. The In's 4 bonds to S, of 2.44 to 2.52 Å, lengthen by between 0.08 and 0.27 Å. The In moves 0.21 Å relative to those neighbours.", "At a charge of −2 it or the atoms near it can rearrange, but the best such structure that was found misses being stable by 0.03 eV where it comes nearest: it has 4 S at 2.57 to 3.03 Å, 2 In at 2.75 to 2.78 Å and 2 Cu at 2.90 to 2.98 Å, where Cu had 4 S at 2.34 to 2.42 Å and 2 Cu at 2.48 Å, and lies 0.9 Å off the site, and one S atom has moved 0.9 Å off its site.", "These energies put the crystal 48 meV per atom above its competing phases of other formulas, so it is taken as level with them, which narrows the chemical potentials' range or fixes them.", "The following capture's numbers are only for information, and aren't settled, since the energy of one of its two charges isn't. At a charge of +1 the defect can capture a hole from the valence-band top, which frees 0.90 eV. The atoms then move, by 6.5 amu^½ Å in mass-weighted distance, and give 0.79 eV to phonons, so the emission peaks at 0.11 eV. Of that relaxation, 0.16 eV is the correction for the cell's size, mostly for the ions' polarisation beyond it. The motion and its forces are only those within the cell. By the forces that set off that motion, the phonons' mean energy is 22 meV, and so the Huang–Rhys factor is 36. That makes the band 0.31 eV wide at half its height in the cold, and 0.49 eV at 300 K. The two states' parabolas cross 0.00 eV up, which is the classical barrier to capture without light. Any error in HSE06's gap passes into these energies.", "Where this defect's charge is −4, an atom has left its site, or a carrier lies some way off, so the defect has no clear centre. The size correction's point charge is then put at whichever of several places, among the defect's parts, makes the correction largest. One point charge describes so extended a defect only roughly, so that energy and its levels are less sure.", "At a charge of +1 the electron is loosely trapped. In our tests such ones came out up to 1.1 eV deeper than in HSE06, so that charge's energy and levels aren't settled. That charge may be the lowest in mid-gap, so the energy there isn't settled.", "These numbers aren't settled, and are only for information. The charges that came out stable are +2, +1 and 0. With the Fermi level at the valence-band top, the formation energy came out at 1.06 eV at a charge of +1. A localised carrier's energy is from an orbital of the distorted cell without it, and moves with its band edge from r²SCAN to HSE06. Counted from the valence-band top, the runs put the level (+2/+1) at 0.90 eV and the level (+1/0) at 1.36 eV.", "At a charge of −4 another of the defect's structures may be lower than the one that was picked from the search in PBEsol, so that state's energy may be some tenths of an eV too high.", "At one or more charges, the potentials at the distant atoms, on which the correction for the supercell's size is aligned, disagree among themselves. So that correction is unusually uncertain there, and the values that it's likeliest to spoil aren't given."], "on_the_method": {"known_error": "This sort of defect wasn't checked systematically, but donors' levels deeper than 0.1 eV were 0.4 eV from measured ones on average, and anion vacancies' 0.6 eV; formation energies were 0.5 eV off for Schottky and Frenkel pairs, nearly all in halides, and a like calculation of neutral oxygen vacancies was 0.8 eV off."}}, "run_times": {"this_property": ["Our DFT code, r²SCAN single point (12 atoms, 36 k-points): 11 s on 4 vCPUs (Intel Xeon).", "Our DFT code, HSE06 single point with band energies (12 atoms, 70 k-points, bands at 1 k-point): 97 s on 16 vCPUs (AMD EPYC).", "Our DFT code, r²SCAN single point with band energies (12 atoms, 72 k-points, bands at 4 k-points): 20 s on 4 vCPUs (Intel Xeon).", "Our DFT code, r²SCAN DFPT Γ-point phonons, permittivity and Born charges with their ground state (12 atoms, 80 k-points, further k-points of its own for the field's response): 91 s on 16 vCPUs (Intel Xeon).", "pydefect, finite-size charge corrections, 34 runs: 2 to 4 s each on 4 vCPUs (Intel Xeon), summing to 78 s.", "Its runs, timed or not, include those on the perfect crystal, and any on an element, but not those behind its hull of competing phases."]}}